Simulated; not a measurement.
{"formula": "Ba2CeZrS6", "space_group": "P2_1/c", "property": "band gap", "method": {"name": "HSE06, without phonons or spin–orbit coupling, but for the values that name the coupling", "program": "dft", "known_error": "In our three tests on gaps that end in an empty f level, HSE06 without spin–orbit coupling lay 0 to 1.1 eV above the measured optical gap."}, "notes": ["Coordinates of k are in the reciprocal axes of the conventional cell.", "The remaining notes are on the crystal's structure and ground state.", "r²SCAN leaves the 4f electron of trivalent Ce at the Fermi level, which can make an insulator a metal. A partly filled 4f shell has several states in r²SCAN, and a calculation can end in one that is up to 0.1 eV per atom above the lowest."], "caution": "The crystal's structure or ground state is in some doubt; see the notes after the results.", "structure": {"cell": {"a": 7.111, "b": 7.325, "c": 12.414, "beta": 124.71}, "sites": [["Ba", "4e", 0.265, 0.0582, 0.7504], ["Ce", "2a", 0, 0, 0], ["Zr", "2d", 0.5, 0, 0.5], ["S", "4e", 0.18, 0.0128, 0.2569], ["S", "4e", 0.2506, 0.6981, 0.0402], ["S", "4e", 0.344, 0.2112, 0.0404]], "relaxed_in": "r²SCAN+rVV10", "starting_structure": "a calculated one from the Alexandria database"}, "values": {"band_gap_eV": 2.1, "gap_type": "indirect", "valence_top_at": "zone-boundary point k = (0.5, 0.5, −0.5)", "conduction_bottom_at": "zone-boundary point k = (0.5, 0, 0)", "least_direct_gap_eV": 2.29, "least_direct_gap_at": "zone-boundary point k = (0.5, 0, 0)", "band_gap_with_spin_orbit_eV": 2.0}, "ground_state": {"method": "r²SCAN+rVV10", "program": "dft", "energy_above_hull_meV_per_atom": 10, "band_gap_eV": 1.28, "magnetic_order": "none"}, "notes_on_the_results": {"notes": ["The gap with spin–orbit coupling is HSE06's, less the 0.10 eV that the coupling takes from the gap in r²SCAN on this structure.", "The remaining notes are on the crystal's structure and ground state.", "Its Ce comes out tetravalent, with no moment, which is doubtful in a compound without N, O, F or Cl: in our tests Ce was trivalent in all 30 such compounds that had a gap and a measured structure, though most of their formulas ask for that. So the real crystal, if it exists, may have moments on Ce, and then a narrower gap or none, whatever the method's usual error."]}, "run_times": {"this_property": ["HSE06 single point with band energies (20 atoms, 36 k-points, bands at 7 k-points): 5.2 min on 32 vCPUs (Intel Xeon).", "r²SCAN single point (20 atoms, 24 k-points): 26 s on 4 vCPUs (Intel Xeon).", "r²SCAN single point (20 atoms, 72 k-points): 7 s on 16 vCPUs (AMD EPYC).", "r²SCAN single point with band energies, 2 runs (20 atoms, 24 k-points): 11 s (bands at 41 k-points) and 17 s (bands at 55 k-points) on 16 vCPUs (Intel Xeon).", "r²SCAN+SOC single point with band energies (20 atoms, 24 k-points, with a search for the band edges over many further k-points): 24 s on 16 vCPUs (AMD EPYC).", "Together these used 3.1 vCPU-hours.", "Of these, the runs added for a study of the band edges with spin–orbit coupling (methods run: r²SCAN, r²SCAN+SOC) used 17 vCPU-minutes.", "A calculation may also rest on runs that weren't added for it."]}}